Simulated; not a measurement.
{"material": "amorphous Si₇₃Y₂₇ oxynitride with 34% N", "family": "silicate glasses and oxynitrides", "design": {"base": "Si", "second": "Y", "second_percent": 27, "third": null, "third_percent": 0, "fourth": null, "fourth_percent": 0, "nitrogen": 34}, "nominal_atomic_percent": {"N": 20.89, "O": 40.56, "Si": 28.14, "Y": 10.41}, "method": "One cell of this glass, which learned potentials quenched from the melt and DFT then relaxed. One cell's values scatter about the glass's. Springs kept the hot anions from pairing. So fast a quench leaves more disorder than a real glass has, and the composition may really crystallise or unmix. VASP then calculated the cells in r²SCAN+rVV10 at one k-point, without spin. A cell counts as relaxed if no force is over 0.15 eV/Å. A learned potential proposes how the ions follow a strain or a field, and directions in which it slides are pinned. That can leave one cell's modulus a fifth too high. The moduli are Voigt's averages, an upper bound. Neighbours are counted within 1.32 times the cation's usual distance to its three nearest anions, and their means are over the cations. The mean bond length averages each kind of bond's median. The formation energy is from the elements' crystals and molecules, whose runs had their own cutoff and k-meshes, with no correction. The electrons' responses are plain r²SCAN's. The spectrum is of independent electrons on a finer mesh, with the empty bands raised by HSE06's shift. Tauc's line is fitted where α is 30,000 to 200,000 per cm, and no gap is given where it ends well below the cells' lowest transitions. The index is at 633 nm, from ε∞ in a finite field, with that spectrum's dispersion.", "check_against_measurements": {"summary": "Against measurements on dense films and bulk glasses of oxides and oxynitrides, this method's mean error, and its root-mean-square error in a change, were: density 1% low and 5% (45 cases); Young's modulus 18% low and 21% (29 cases); index 1% high and 3% (34 cases); dielectric constant κ 3% low and 37% (76 cases); Tauc gap 13% low and 23% (31 cases, and 1 with no value). Over amorphous materials of all sorts, they were 1% high and 2% for 50 bond lengths, and 1% high and 13% for 53 coordination numbers. No formation energy or thermal conductivity was compared.", "properties": {"density": {"bar": "met", "least_change_taken_as_resolved": "12%"}, "Young's modulus": {"bar": "missed, with an error in a change of 21% (23% among films), against a bar of 11% and 64% for predicting no change", "least_change_taken_as_resolved": "26%"}, "refractive index": {"bar": "missed, with an error in a change of 4.1% among films, against a bar of 3.5% and 19% for predicting no change", "least_change_taken_as_resolved": "7%"}, "dielectric constant κ": {"bar": "missed, with an error in a change of 37% (45% among films), against a bar of 15% and 90% for predicting no change", "least_change_taken_as_resolved": "45%"}, "Tauc gap": {"bar": "missed, with an error in a change of 23%, against a bar of 9% and 39% for predicting no change", "least_change_taken_as_resolved": "26%"}, "mean bond length": {"bar": "missed, with an error in a change of 2.7% among films, against a bar of 2% and 22% for predicting no change", "least_change_taken_as_resolved": "4%"}, "mean coordination number": {"bar": "missed, with an error in a change of 13% (15% among films), against a bar of 10% and 69% for predicting no change", "least_change_taken_as_resolved": "17%"}}}, "atoms_in_the_cell": {"N": 20, "O": 39, "Si": 27, "Y": 10}, "density_g_per_cm3": 3.63, "youngs_modulus_gpa": 148.217, "mean_coordination": 4.811, "mean_bond_length_angstrom": 1.959, "formation_energy_ev_per_atom": -2.524, "static_dielectric_constant": 10.107, "refractive_index": 1.861, "tauc_gap_ev": 4.902, "bulk_modulus_gpa": 108.841, "shear_modulus_gpa": 58.214, "electronic_dielectric_constant": 3.381, "hse06_gap_between_levels_at_gamma_ev": 4.759, "failures": [], "structure_from_the_learned_potential": {"cubic_cell_side_angstrom": 10.547, "positions_angstrom": {"N": [[5.073, 3.498, 8.35], [3.662, 2.232, 3.339], [7.692, 7.14, 7.222], [0.391, 8.5, 6.935], [7.206, 0.047, 0.879], [10.268, 2.974, 0.264], [7.479, 3.103, 9.725], [10.106, 0.307, 1.237], [9.161, 0.962, 9.152], [5.586, 5.963, 2.405], [3.214, 1.494, 8.757], [1.426, 5.966, 6.862], [9.887, 0.567, 6.635], [2.322, 3.459, 7.189], [3.745, 10.424, 4.751], [1.073, 10.284, 9.437], [2.181, 1.549, 0.919], [7.094, 1.736, 7.431], [4.347, 2.163, 6.02], [2.403, 7.874, 8.662]], "O": [[0.973, 4.235, 4.84], [7.778, 7.453, 2.824], [0.687, 2.462, 2.774], [8.409, 9.834, 3.057], [0.658, 6.964, 4.488], [3.018, 5.282, 9.051], [0.412, 5.961, 9.304], [3.433, 5.124, 5.145], [3.08, 6.381, 2.729], [5.137, 5.237, 10.533], [3.357, 4.213, 1.453], [6.691, 8.657, 5.033], [9.333, 5.493, 5.547], [4.629, 9.181, 7.024], [2.385, 8.948, 2.314], [5.615, 9.009, 2.897], [4.743, 1.871, 1.081], [6.624, 7.821, 0.469], [5.831, 5.874, 5.533], [8.411, 1.966, 2.487], [9.534, 2.521, 4.76], [6.32, 9.639, 9.274], [1.622, 1.777, 5.162], [0.664, 9.855, 4.51], [3.547, 7.058, 0.557], [9.783, 3.382, 8.216], [2.228, 10.187, 7.066], [3.758, 10.04, 10.525], [8.987, 9.005, 10.121], [7.133, 1.111, 4.538], [0.834, 7.184, 1.399], [7.224, 3.695, 4.137], [7.673, 9.836, 7.12], [5.286, 6.216, 8.138], [8.119, 5.748, 0.839], [2.778, 8.013, 5.545], [9.103, 8.709, 5.274], [7.294, 4.609, 7.376], [10.049, 5.158, 2.913]], "Si": [[9.984, 10.344, 10.097], [3.741, 2.615, 7.594], [6.823, 3.238, 8.173], [8.039, 2.35, 4.046], [2.64, 0.604, 10.039], [6.497, 6.014, 6.98], [10.372, 5.499, 4.387], [3.267, 1.524, 4.82], [8.474, 0.709, 7.549], [6.999, 6.573, 1.603], [1.295, 7.4, 5.962], [3.341, 9.487, 6.089], [1.827, 6.286, 8.579], [7.34, 9.207, 10.461], [3.428, 2.609, 1.687], [4.607, 4.983, 9.05], [8.438, 0.489, 1.885], [7.834, 8.454, 6.26], [2.397, 7.451, 1.693], [2.21, 4.646, 6.062], [7.131, 8.825, 3.423], [10.301, 9.727, 5.827], [1.47, 9.148, 8.152], [9.111, 2.687, 9.593], [0.491, 1.872, 1.271], [4.252, 5.65, 1.371], [0.52, 2.649, 4.34]], "Y": [[10.156, 5.278, 0.811], [5.956, 1.288, 9.987], [5.18, 3.831, 4.456], [5.874, 0.377, 6.047], [4.587, 8.273, 9.262], [9.458, 5.547, 7.626], [4.067, 10.447, 2.337], [0.884, 1.826, 7.752], [4.583, 7.084, 4.218], [0.022, 8.776, 2.849]]}}, "structure_relaxed_by_dft": {"cubic_cell_side_angstrom": 10.529, "positions_angstrom": {"N": [[5.074, 3.478, 8.355], [3.63, 2.248, 3.368], [7.69, 7.135, 7.233], [0.401, 8.477, 6.922], [7.193, 0.023, 0.877], [10.279, 2.925, 0.248], [7.472, 3.083, 9.723], [10.072, 0.285, 1.251], [9.14, 0.935, 9.131], [5.589, 5.995, 2.386], [3.275, 1.464, 8.792], [1.467, 5.94, 6.847], [9.865, 0.57, 6.605], [2.312, 3.424, 7.209], [3.719, 10.409, 4.741], [1.07, 10.254, 9.429], [2.179, 1.514, 0.948], [7.082, 1.728, 7.403], [4.32, 2.123, 6.052], [2.417, 7.851, 8.648]], "O": [[0.972, 4.21, 4.849], [7.82, 7.528, 2.716], [0.678, 2.434, 2.788], [8.311, 9.943, 3.16], [0.666, 6.931, 4.479], [3.024, 5.256, 9.051], [0.427, 5.934, 9.29], [3.482, 5.021, 5.138], [3.058, 6.342, 2.739], [5.143, 5.238, 0.0], [3.339, 4.201, 1.424], [6.678, 8.619, 4.998], [9.322, 5.48, 5.556], [4.649, 9.166, 6.996], [2.337, 8.919, 2.328], [5.569, 8.988, 2.879], [4.736, 1.854, 1.117], [6.592, 7.79, 0.405], [5.852, 5.828, 5.536], [8.385, 2.01, 2.424], [9.465, 2.54, 4.719], [6.309, 9.637, 9.23], [1.588, 1.762, 5.188], [0.664, 9.823, 4.483], [3.515, 7.035, 0.57], [9.76, 3.362, 8.201], [2.238, 10.167, 7.071], [3.755, 9.988, 0.003], [8.969, 8.965, 10.087], [6.836, 1.561, 4.454], [0.799, 7.149, 1.415], [7.327, 3.994, 3.908], [7.65, 9.831, 7.047], [5.282, 6.193, 8.126], [8.128, 5.751, 0.796], [2.785, 7.991, 5.531], [9.101, 8.67, 5.247], [7.291, 4.592, 7.379], [10.042, 5.103, 2.912]], "Si": [[9.96, 10.307, 10.089], [3.737, 2.592, 7.61], [6.823, 3.219, 8.174], [8.005, 2.569, 3.917], [2.646, 0.579, 10.049], [6.503, 6.003, 6.984], [10.355, 5.471, 4.386], [3.239, 1.525, 4.838], [8.456, 0.702, 7.529], [6.992, 6.568, 1.559], [1.304, 7.375, 5.951], [3.348, 9.469, 6.079], [1.847, 6.265, 8.564], [7.324, 9.187, 10.418], [3.419, 2.603, 1.72], [4.612, 4.963, 9.051], [8.403, 0.506, 1.886], [7.822, 8.421, 6.23], [2.368, 7.421, 1.711], [2.236, 4.601, 6.058], [7.091, 8.828, 3.383], [10.292, 9.706, 5.812], [1.476, 9.117, 8.142], [9.096, 2.656, 9.583], [0.494, 1.838, 1.285], [4.243, 5.64, 1.385], [0.495, 2.634, 4.351]], "Y": [[10.152, 5.238, 0.812], [5.884, 1.272, 9.963], [5.319, 3.71, 4.516], [5.881, 0.391, 5.978], [4.6, 8.238, 9.262], [9.452, 5.523, 7.63], [4.009, 10.415, 2.359], [0.88, 1.797, 7.769], [4.576, 7.002, 4.229], [10.489, 8.72, 2.865]]}}, "run_times": ["melt and quench on the learned potential PET-MAD-S 1.6 (with VASP's single points, to correct its pressure), 6 runs (96 to 104 atoms): 5,177 to 7,464 s each on 4 vCPUs (AMD EPYC).", "r²SCAN+rVV10 relaxation in VASP, 6 runs (96 to 104 atoms): 205 to 1,024 s each on 16 vCPUs (AMD EPYC, Intel Xeon).", "r²SCAN response to a field in VASP, 4 runs (96 to 101 atoms): 662 to 1,798 s each on 16 vCPUs (AMD EPYC, Intel Xeon).", "r²SCAN+rVV10 force constants in VASP, 4 runs (96 to 101 atoms): 414 to 732 s each on 16 vCPUs (AMD EPYC, Intel Xeon).", "r²SCAN+rVV10 elastic constants in VASP, 6 runs (96 to 104 atoms): 537 to 1,218 s each on 16 vCPUs (AMD EPYC, Intel Xeon).", "HSE06 levels in VASP, 4 runs (96 to 101 atoms): 149 to 223 s each on 16 vCPUs (AMD EPYC, Intel Xeon).", "r²SCAN optical spectrum in VASP, 4 runs (96 to 101 atoms): 440 to 911 s each on 16 vCPUs (AMD EPYC, Intel Xeon)."]}